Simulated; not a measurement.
{"formula": "V2Pt9Zn", "space_group": "P4/mmm", "property": "electric field gradients and quadrupole couplings", "method": {"name": "r²SCAN", "program": "dft", "known_error": "These runs use the DFT code's usual PAW data, as the ground state did."}, "notes": ["The gradients are for atoms at rest. Vzz is the tensor's principal value of largest size. A coupling is the size of eQVzz/h, for the isotope's tabulated quadrupole moment Q (Stone, IAEA, INDC(NDS)-0833, 2021). A site's number counts its element's sites in the structure's order.", "Spin–orbit coupling is left out, which can move the gradients at and beside Pt. In our tests it moved some heavy elements' by next to nothing, and Bi's in Bi₂Se₃ by over half.", "The gradients are those of the magnetic state, whose order, uneven filling of the orbitals or slight distortion can give a site a gradient or an asymmetry that the structure's symmetry forbids. Where it makes a site's atoms differ, the largest is given. An NQR line leaves out the hyperfine field of that order, which would split it.", "The remaining notes are on the crystal's structure and ground state.", "r²SCAN can give a metal moments that are too large, or that the real one lacks, and can choose the wrong order."], "caution": "Some of these results are doubtful; see the notes after them.", "values": {"sites": {"V": {"Vzz_1e21_V_per_m2": -2.89, "asymmetry": 0.0, "isotope": "51V", "quadrupole_coupling_size_MHz": 3.64, "highest_NQR_line_MHz": 0.779}, "Pt1": {"Vzz_1e21_V_per_m2": -5.54, "asymmetry": 0.0, "Vzz_axis": "along c"}, "Pt2": {"Vzz_1e21_V_per_m2": -4.47, "asymmetry": 0.15, "Vzz_axis": "at right angles to c"}, "Pt3": {"Vzz_1e21_V_per_m2": -7.28, "asymmetry": 0.0, "Vzz_axis": "along c"}, "Pt4": {"Vzz_1e21_V_per_m2": -8.47, "asymmetry": 0.14, "Vzz_axis": "at right angles to c"}, "Zn": {"Vzz_1e21_V_per_m2": 0.93, "asymmetry": 0.0, "isotope": "67Zn", "quadrupole_coupling_size_MHz": 2.74, "highest_NQR_line_MHz": 0.821}}}, "structure": {"cell": {"a": 3.888, "c": 11.707}, "sites": [["V", "2g", 0, 0, 0.3278], ["Pt", "1c", 0.5, 0.5, 0], ["Pt", "2e", 0, 0.5, 0.5], ["Pt", "2h", 0.5, 0.5, 0.3344], ["Pt", "4i", 0, 0.5, 0.17], ["Zn", "1a", 0, 0, 0]], "relaxed_in": "r²SCAN", "starting_structure": "a calculated one from the Alexandria database"}, "ground_state": {"method": "r²SCAN", "program": "dft", "energy_above_hull_meV_per_atom": 0, "magnetic_order": "antiferromagnetic"}, "notes_on_the_results": {"notes": ["At Pt2, a coarser mesh of k-points changes the gradient by 6%.", "By Löwdin's projections in the DFT code, Pt1's d orbitals hold 9.10 electrons, and dxy + dx²−y² − (dxz + dyz)/2 − dz² is +0.13, with z along the axis of Vzz; Pt3's d orbitals hold 8.94 electrons, and dxy + dx²−y² − (dxz + dyz)/2 − dz² is +0.01, with z along the axis of Vzz; Pt4's d orbitals hold 8.99 electrons, and dxy + dx²−y² − (dxz + dyz)/2 − dz² is +0.06, with z along the axis of Vzz. These counts move charge from anions to cations, so they compare only between sites with like neighbours, and to about 0.03 electron. A positive imbalance makes Vzz more positive, but uneven p orbitals, which aren't counted, often outweigh it.", "The gradient at Pt1, Pt2, Pt3 and Pt4 is what is left of large parts that cancel.", "At V and Zn, a coarser mesh of k-points may change the gradient by up to a quarter, or by 0.04 × 10²¹ V/m² where it is small.", "We haven't compared a gradient at Pt1, Pt2, Pt3 and Pt4 with measurement, so the known error doesn't cover it."]}, "run_times": {"this_property": ["r²SCAN single point with electric field gradients (12 atoms, 1,024 k-points, spin-polarised): 88 s on 16 vCPUs (Intel Xeon).", "r²SCAN single point with electric field gradients on a coarser k-mesh as a check (12 atoms, 486 k-points, spin-polarised): 2.6 min on 4 vCPUs (Intel Xeon).", "r²SCAN single point (12 atoms, 486 k-points, spin-polarised): 57 s on 16 vCPUs (AMD EPYC).", "Together these used 49 vCPU-minutes."]}}